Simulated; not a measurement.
{"formula": "Mn2TiS6", "space_group": "P-3m1", "property": "lattice thermal conductivity", "of": {"temperature_K": 300}, "method": {"name": "harmonic phonons by finite displacements in r²SCAN+rVV10", "program": "Our DFT code for the forces and phonopy 4.13 for the interpolation, with our own scripts for the force constants and sums", "known_error": "In our tests of r²SCAN, 11 of 136 crystals with a measured structure had an imaginary mode, and in 7 crystals whose lowest mode was at 20i to 73i cm⁻¹, VASP's lay within 9 cm⁻¹ of it."}, "notes": ["The remaining notes are on the crystal's structure and ground state.", "r²SCAN+rVV10 can choose the wrong magnetic order, or give one to a crystal that really has none."], "caution": "Some of these results are doubtful; see the notes after them.", "structure": {"cell": {"a": 3.378, "c": 16.935}, "sites": [["Mn", "2c", 0, 0, 0.3349], ["Ti", "1a", 0, 0, 0], ["S", "2d", "1/3", "2/3", 0.0838], ["S", "2d", "1/3", "2/3", 0.4115], ["S", "2d", "1/3", "2/3", 0.7418]], "relaxed_in": "r²SCAN+rVV10", "starting_structure": "a calculated one, made by putting other elements into a structure from the Materials Project or the Crystallography Open Database and relaxing it with the learned potential PET-OMat"}, "values": {"conductivity_W_per_m_K": null}, "ground_state": {"method": "r²SCAN+rVV10", "program": "our DFT code", "energy_above_hull_meV_per_atom": 1, "magnetic_order": "ferromagnetic", "kind_of_order_is_decided_in_this_method": false}, "notes_on_the_results": {"notes": ["No conductivity was calculated, since the Boltzmann equation needs every phonon to be real.", "With so small a gap the electrons are smeared by 0.15 eV, as a metal's are, which can put some of them across it.", "There are imaginary modes at 2 of the 4 wavevectors that were calculated. The lowest calculated mode is 33i cm⁻¹ at M. It has 86% of its kinetic energy on Ti and 14% on S, and moves the atoms mostly perpendicular to c. Ti moves furthest. So the crystal would distort at 0 K, unless zero-point motion prevents it. Heat can make such a structure stable, which harmonic phonons can't show.", "The remaining notes are on the crystal's structure and ground state.", "The crystal's relaxation moved far from the starting structure.", "The magnetic order is undecided, since the lowest states are too close to rank with confidence.", "Calculated moments can open a gap as narrow as this crystal's in one that is really a metal, as r²SCAN's do in TaSe₂, though a real gap may also be wider."]}, "run_times": {"this_property": ["Our DFT code, r²SCAN+rVV10 single point, 66 runs (spin-polarised): from 22 s (9 atoms, 1,600 k-points) to 5.2 min (18 atoms, 800 k-points) on 16 vCPUs, summing to 2.4 h.", "phonopy, phonon spectrum and thermal properties from given force constants (9 atoms): 2 s on 4 vCPUs (AMD EPYC).", "phonopy, phonon density of states from given force constants (9 atoms): 2 s on 4 vCPUs (AMD EPYC).", "Together these used 39 vCPU-hours."]}}